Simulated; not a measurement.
{"formula": "HgZnS2", "space_group": "Cm", "property": "self-trapping of a carrier as a small polaron", "of": {"carrier": "electron"}, "method": {"name": "r²SCAN supercell at one k-point, searched from several distortions in PBEsol, with the carrier's self-interaction avoided by taking its energy from an orbital of the distorted, neutral cell and its forces from a run with a twentieth of it", "program": "VASP 6.6.1, with our DFT code for the permittivities", "known_error": "In 34 cases in oxides and halides, of which only three were free holes, it agreed with measurement on whether a carrier traps itself."}, "notes": ["A starting distortion around a single atom was calculated for Hg, and for no other element.", "Only a few of the crystal's bonds and sites were distorted, so a trap elsewhere isn't ruled out.", "The values leave out spin–orbit coupling."], "caution": "The crystal's structure or ground state is in some doubt; see the notes after the results.", "values": {"trapping_energy_eV": 0.0}, "structure": {"cell": {"a": 13.21, "b": 3.96, "c": 6.98, "beta": 99.4}, "sites": [["Hg", "2a", 0, 0, 0], ["Hg", "2a", 0.2428, 0, 0.7271], ["Zn", "2a", 0.4916, 0, 0.4785], ["Zn", "2a", 0.7483, 0, 0.2392], ["S", "2a", 0.1968, 0, 0.0686], ["S", "2a", 0.4386, 0, 0.7799], ["S", "2a", 0.6703, 0, 0.5165], ["S", "2a", 0.9279, 0, 0.317]], "relaxed_in": "r²SCAN", "starting_structure": "a calculated one from the Alexandria database"}, "ground_state": {"method": "r²SCAN", "program": "our DFT code", "energy_above_hull_meV_per_atom": 29, "magnetic_order": "none"}, "notes_on_the_results": {"notes": ["The supercell has 48 atoms, and its images lie 10.6 Å apart. In that cell, at one mean-value k-point, away from Γ, VASP relaxed three starting distortions with PBEsol, in which none bound the electron, and then the likeliest of them with r²SCAN. In r²SCAN, at that k-point, the undistorted cell's lowest empty orbital is 56% on S, 32% on Hg and 12% on Zn, counting only what lies within spheres about the atoms, which would miss much of it if it is s-like.", "No self-trapped electron was found. From the likeliest starting structure it spread too far to count as localised in both functionals, even when the forces that it exerts on the atoms were artificially increased. So the trapping energy is given as 0. A large polaron, wider than the cell, isn't ruled out.", "The remaining notes are on the crystal's structure and ground state.", "Without spin–orbit coupling, a narrow gap in r²SCAN of a compound of Sb, Te, Hg or Tl can be too wide as well as too narrow."]}, "run_times": {"this_property": ["Our DFT code, r²SCAN single point (8 atoms, 60 k-points): 12 s on 4 vCPUs (Intel Xeon).", "Our DFT code, r²SCAN DFPT Γ-point phonons, permittivity and Born charges with their ground state (8 atoms, 128 k-points, further k-points of its own for the field's response): 67 s on 16 vCPUs (AMD EPYC).", "pydefect, finite-size charge corrections: 3 s on 4 vCPUs (Intel Xeon)."]}}